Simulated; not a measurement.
{"formula": "Nb2O2(Se2O5)(SeO3)2", "space_group": "Pc", "property": "point defect", "of": {"defect": "C on O's site", "site": ["O", "2a", 0.5879, 0.0995, 0.3288]}, "method": {"name": "r²SCAN supercell at one k-point, searched from several starting structures in PBEsol, corrected for its size, and set against HSE06's band edges", "program": "VASP 6.6.1, with our DFT code for the band edges and the permittivity, and pydefect 0.10.1 for the correction", "known_error": "Twenty-four acceptors' levels were 0.26 eV from measured ones on average, and mostly too deep; formation energies were 0.5 eV off for Schottky and Frenkel pairs, nearly all in halides, and a like calculation of neutral oxygen vacancies was 0.8 eV off."}, "notes": ["Charges from +2 to −2 were calculated, in a supercell of 76 atoms whose images lie 10.1 Å apart. There, at one mean-value k-point, away from Γ, VASP relaxed 17 defect structures with PBEsol, and then, with r²SCAN, the best at each charge that the defect held. A relaxation stops, often at its first step in the second functional, once it is predicted to gain under 4 meV more in the first or 8 meV in the second, and that gain is counted. One that runs out of steps may have up to 50 meV left. The size correction (after Kumagai and Oba) uses a static permittivity of 12.0 to 19.3 by axis. Of three sites it is on the one that is lowest at a charge of −2, by 0.94 and 1.17 eV in PBEsol. Its other charges were started only there, and on another site its levels may differ. Of the 13 sites that O has, only three were calculated.", "Only the nearest neighbours are listed, so longer bonds may be left out.", "The remaining notes are on the crystal's structure and ground state.", "The gap in r²SCAN is typically 20 to 30% too narrow, by our tests."], "caution": "Some of these results are doubtful; see the notes after them.", "structure": {"cell": {"a": 11.461, "b": 6.724, "c": 7.59, "beta": 108.95}, "sites": [["Nb", "2a", 0, 0.0043, 0], ["Nb", "2a", 0.3496, 0.4932, 0.8893], ["Se", "2a", 0.0126, 0.4442, 0.7393], ["Se", "2a", 0.336, 0.0567, 0.1524], ["Se", "2a", 0.6613, 0.4824, 0.4333], ["Se", "2a", 0.6739, 0.0709, 0.7794], ["O", "2a", 0.0034, 0.0781, 0.2282], ["O", "2a", 0.011, 0.2871, 0.5592], ["O", "2a", 0.168, 0.4784, 0.8323], ["O", "2a", 0.1828, 0.0144, 0.0538], ["O", "2a", 0.3327, 0.2156, 0.3279], ["O", "2a", 0.3552, 0.4212, 0.6647], ["O", "2a", 0.3595, 0.2133, 0.9899], ["O", "2a", 0.5305, 0.4727, 0.5034], ["O", "2a", 0.5879, 0.0995, 0.3288], ["O", "2a", 0.6775, 0.246, 0.964], ["O", "2a", 0.7669, 0.4157, 0.626], ["O", "2a", 0.8205, 0.0212, 0.3891], ["O", "2a", 0.9921, 0.287, 0.9028]], "relaxed_in": "r²SCAN", "starting_structure": "a calculated one from the Materials Project"}, "values": {"stable_charges": null, "transition_levels": null, "formation_energy_with_fermi_level_at_valence_band_top_eV": null, "formation_energy_with_fermi_level_in_mid_gap_eV": null}, "ground_state": {"method": "r²SCAN", "program": "our DFT code", "energy_above_hull_meV_per_atom": 0, "magnetic_order": "none"}, "notes_on_the_results": {"notes": ["The band edges are HSE06's, by our DFT code, 3.7 eV apart. Aligned by the mean electrostatic potential, HSE06's valence-band top lies 0.57 eV below r²SCAN's, and its conduction-band bottom 0.34 eV above r²SCAN's, whose gap is 2.80 eV with the supercell's settings. Unless it is said below, a deep level stays put while those edges move, so its depth changes by that edge's shift.", "The defect's levels aren't settled, since at a charge of +2, −1 and −2 the whole cell rearranged. Started from the same rearrangement, the perfect supercell gains nothing that matters in PBEsol, so the rearrangement is the defect's own, and reaches too far for this cell.", "The study goes on without counting those runs of the defect, so none of the numbers below is settled. That leaves no calculated state at a charge of +2, though one there may be stable. It may lie far lower, so any formation energy below may be far too high, and any charge beyond those that were calculated is a guess. As the Fermi level rises through the gap, the defect's charge goes from +1 to −2. (+1/−2) lies 2.36 eV above the valence-band top and 1.35 eV below the conduction-band bottom. It takes more than one electron at once (negative U), and there the charge 0 lies 0.01 eV higher and −1 lies 0.40 eV higher.", "At a charge of −2, it has 3 Se at 1.84 to 1.97 Å, where O had 1 Se at 1.63 Å, and lies 0.3 Å off the site, and one Se atom has moved 0.9 Å towards the defect's site. At a charge of +1, with one unpaired electron and 54% of the atoms' spin on one O and one C, it has 1 O at 1.25 Å, where O had 1 Se at 1.63 Å (of which 1 Se is now 2.01 Å away), and lies 0.3 Å off the site, and one O atom has moved 2.0 Å off its site.", "Formation energy, not settled: 5.75 eV with the Fermi level in mid-gap (3.89 eV at the valence-band top and 3.55 eV at the conduction-band bottom), under the conditions of growth that favour the defect most, with chemical potentials, counted from the elements at 0 K, of −1.88 eV for C and −1.11 eV for O, in equilibrium with elemental Se, solid Nb₂O₅ from the Materials Project and solid CO₂ from the Materials Project.", "At a charge of −2 the defect can capture a hole from the valence-band top, which frees 1.96 eV. Its luminescence isn't settled, since its levels aren't, so these numbers are only for information. The atoms then move, by 3.2 amu^½ Å in mass-weighted distance, and give 0.93 eV to phonons, so the emission peaks at 1.04 eV. Of that relaxation, 0.26 eV is the correction for the cell's size, mostly for the ions' polarisation beyond it. The motion and its forces are only those within the cell. By the forces that set off that motion, the phonons' mean energy is 55 meV, and so the Huang–Rhys factor is 17. That makes the band 0.53 eV wide at half its height in the cold, and 0.60 eV at 300 K. The two states' parabolas cross 0.29 eV up, which is the classical barrier to capture without light. Any error in HSE06's gap passes into these energies. This capture is at the level (−1/−2), 1.96 eV above the valence-band top and 1.75 eV below the conduction-band bottom. That isn't among the levels above, since the state at a charge of −1 misses being stable by 0.40 eV where it comes nearest. In that state, with one unpaired electron and 70% of the atoms' spin on one C, it has 3 Se at 1.95 to 2.05 Å, where O had 1 Se at 1.63 Å, and lies 0.4 Å off the site.", "At a charge of +2, −1 and −2 at least one starting structure didn't settle, or rearranged the whole cell, and is left out.", "These further numbers aren't settled. States at a charge of +2, −1 and −2 aren't counted, since the whole cell rearranged. If they are counted, then by r²SCAN's own states, at +2, +1, 0, −1 and −2, (+2/−1) lies 1.62 eV below the conduction-band bottom, and (−1/−2) lies 0.76 eV below the conduction-band bottom. The formation energy in mid-gap is then 4.95 eV, under the conditions of growth that favour the defect most."]}, "run_times": {"this_property": ["Our DFT code, r²SCAN single point (38 atoms, 18 k-points): 18 s on 4 vCPUs (AMD EPYC).", "Our DFT code, HSE06 single point with band energies (38 atoms, 18 k-points, bands at 1 k-point): 8.9 min on 16 vCPUs (Intel Xeon).", "Our DFT code, r²SCAN single point with band energies (38 atoms, 36 k-points, bands at 4 k-points): 10 s on 16 vCPUs (AMD EPYC).", "Our DFT code, r²SCAN DFPT Γ-point phonons, permittivity and Born charges with their ground state (38 atoms, 24 k-points, further k-points of its own for the field's response): 11 s on one H100 GPU.", "pydefect, finite-size charge corrections, 22 runs: 2 to 4 s each on 4 vCPUs, summing to 54 s.", "Its runs, timed or not, include those on the perfect crystal, and any on an element, but not those behind its hull of competing phases."]}}